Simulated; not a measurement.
{"material": "ZrRu on β-Ga₂O₃(001)", "family": "contacts to zinc oxide and gallium oxide", "design": {"semiconductor": "beta-Ga2O3", "face": "(001)", "contact": "ZrRu"}, "name": "ZrRu on β-Ga₂O₃(001)", "semiconductor": "beta-Ga2O3", "semiconductor_face": "(001)", "contact": "ZrRu", "contact_structure": "relaxed from COD 1539013", "contact_space_group": "Pm-3m", "spin": "none, so any magnetic order is left out", "terminating_element": null, "segregated_element": null, "method": "Periodic cells of alternating semiconductor and contact, each with two interfaces and its own orientation of the contact, which takes the strain. The learned potential PET-MAD chose each cell's endings and arrangement. The DFT code then relaxed all but the semiconductor's middle in r²SCAN (PAW, 480 eV). A barrier joins r²SCAN's Fermi level to the bulk's HSE06 band edges through the electrostatic potential in that middle. It and the interface energy are means of the cell's two interfaces. The interface energy is against the bulk semiconductor and the strained contact, whose strain energy is the learned potential's, at the chemical potentials given, which are in the middle of any range that is left free, and against the pure element for any added atoms. That with no reservoir has each cell at the potentials that favour it least, of those that the two crystals allow. A relaxation has settled once its forces are under 0.12 eV/Å and the next step promises under 0.03 eV, or once they are under 0.35 eV/Å and two steps have gained under 0.03 eV.", "check_against_measurements": {"summary": "This method failed its comparison with measurements on such contacts. Against published electron barriers of 28 contacts on ZnO and β-Ga₂O₃, it was 0.57 eV off (root mean square), and 0.28 eV too low on average. The difference between two contacts was 0.75 eV off, which is worse than the 0.25 eV of predicting none, as it makes barriers vary with the metal far more than measured ones do. Compounds and interface energies are unchecked. That comparison came before the search was made to favour stoichiometric faces, and a rerun of most of its cases was still worse than predicting none. The calculated gaps of ZnO and β-Ga₂O₃ are only 2.50 and 4.19 eV, against a measured 3.35 (as quoted in Allen's thesis, University of Canterbury, 2008) and 4.88 (as quoted by Mock et al., Physical Review B 96, 245205, 2017), so hole barriers are probably too low. So these values are this method's, and aren't known to be a real contact's.", "properties": {}}, "notes": ["every interface is clean and at 0 K; the search lets the outer 3 to 4 Å of each crystal mix, which for a reactive metal can take up most or all of the contact, as that may be only 11 Å thick", "the search is short and can miss the lowest arrangement, and the barriers have no image lowering or band bending", "the k-mesh is shifted to leave out the zone's centre, so states at a band's very edge aren't sampled; a negative barrier means that the Fermi level lies in the band, and its size is rough", "in choosing the cells, any more or less O than a stoichiometric face has was priced at whichever end of the semiconductor's range of chemical potentials favours it least"], "caution": "Some of these results are doubtful; see the notes after them.", "electron_barrier_eV": -0.08, "hole_barrier_eV": 4.26, "hse06_band_gap_eV": 4.19, "interface_energy_J_per_m2": -1.25, "interface_energy_with_no_reservoir_J_per_m2": 0.38, "values_are": "means over the cells", "cells_without_a_result": 0, "barrier_standard_error_eV": 0.19, "barrier_standard_error_is": "from the 0.27 eV by which such a contact's cells usually scatter", "chemical_potentials_against_the_elements_eV": {"Ga": -2.61, "O": -1.74, "Zr": -0.73, "Ru": -0.73}, "cells": [{"contact_face": "(110)", "contact_strains_percent": [-1.1, -6.0], "area_angstrom2": 55.9, "formula": "Ga48O76Ru20Zr24", "electron_barrier_eV": 0.01, "hole_barrier_eV": 4.18, "interface_energy_J_per_m2": -0.83, "rough_electron_barriers_at_the_semiconductors_upper_and_lower_faces_from_the_field_in_its_middle_eV": [-0.05, 0.06], "k_mesh": [4, 4, 1], "largest_force_eV_per_angstrom": 0.057, "relaxation_settled": true, "thickest_mixed_layer_angstrom": 1.6, "contact_atoms": 44, "contact_atoms_over_3.6_angstrom_from_the_semiconductors": 19, "structure_from_the_learned_potential": {"lattice_angstrom": [[4.557, 6.128, 0.0], [-4.557, 6.128, 0.0], [-0.466, -3.518, 36.837]], "species": ["Zr", "Ru", "Zr", "Ru", "Ru", "Ru", "Zr", "Zr", "O", "Ru", "Ru", "Zr", "Zr", "Zr", "Zr", "O", "O", "O", "Ga", "Ga", "Ga", "O", "O", "Ga", "O", "Ga", "Ga", "O", "O", "O", "O", "O", "O", "Ga", "Ga", "Ga", "O", "O", "O", "Ga", "Ga", "Ga", "O", "O", "O", "O", "O", "O", "Ga", "Ga", "Ga", "O", "O", "O", "Ga", "Ga", "Ga", "O", "O", "O", "O", "O", "O", "Ga", "Ga", "Ga", "O", "O", "O", "Ga", "Ga", "Ga", "O", "O", "O", "O", "O", "O", "Ga", "Ga", "Ga", "O", "O", "O", "Ga", "Ga", "Ga", "O", "O", "O", "O", "O", "O", "Ga", "Ga", "Ga", "O", "O", "O", "Ga", "Ga", "Ga", "O", "O", "O", "O", "O", "O", "Ga", "Ga", "Ga", "O", "O", "O", "Ga", "Ga", "Ga", "O", "O", "O", "O", "O", "O", "Ga", "Ga", "Ga", "O", "Ga", "O", "O", "Ga", "Ga", "O", "O", "O", "O", "Zr", "Zr", "Zr", "Zr", "Ru", "Ru", "O", "O", "Zr", "Zr", "Ru", "Ru", "Zr", "Zr", "Ru", "Ru", "Zr", "Zr", "Zr", "Zr", "Ru", "Ru", "Ru", "Ru", "Zr", "Zr", "Zr", "Zr", "Ru", "Ru", "Ru", "Ru"], "cartesian_positions_angstrom": [[-1.726, 4.96, -14.932], [0.48, 6.459, -14.936], [2.891, 7.948, -14.8], [0.613, 3.406, -14.768], [0.595, 9.51, -14.743], [-3.962, 6.474, -14.73], [2.903, 4.935, -14.615], [-1.686, 7.96, -14.504], [1.88, 6.494, -13.383], [-1.637, 3.564, -12.753], [-1.587, 9.57, -12.479], [0.484, 5.048, -12.47], [-3.802, 5.13, -12.312], [1.016, 8.065, -12.233], [0.308, 1.895, -12.16], [3.769, 6.405, -11.23], [0.223, 6.372, -10.834], [-2.913, 6.405, -10.81], [-1.496, 3.488, -10.324], [1.687, 3.431, -10.22], [-0.151, 9.541, -10.186], [1.506, 8.423, -10.001], [0.09, 2.386, -9.909], [-1.51, 6.586, -9.539], [-1.498, 8.461, -9.518], [0.071, 0.479, -9.484], [1.454, 6.65, -9.303], [-1.481, 4.719, -8.895], [1.585, 4.75, -8.863], [0.001, 10.845, -8.842], [3.058, 6.79, -8.206], [-3.041, 6.717, -8.109], [-0.017, 6.729, -8.082], [-3.041, 4.844, -7.423], [3.046, 4.84, -7.396], [-0.002, 4.828, -7.403], [1.512, 9.045, -7.224], [0.02, 2.929, -7.18], [-1.525, 9.096, -7.004], [-3.03, 8.065, -6.796], [3.047, 8.11, -6.813], [-0.01, 8.102, -6.772], [-1.525, 5.162, -6.286], [0.003, 11.347, -6.277], [1.52, 5.231, -6.282], [3.037, 7.622, -5.066], [0.007, 7.592, -5.036], [-3.044, 7.589, -5.041], [-1.519, 4.751, -4.484], [0.0, 10.878, -4.484], [1.519, 4.751, -4.484], [-1.519, 9.885, -4.196], [0.0, 3.757, -4.196], [1.519, 9.885, -4.196], [-1.519, 7.976, -3.866], [0.0, 1.848, -3.866], [1.519, 7.976, -3.866], [-1.519, 6.085, -3.178], [0.0, 12.213, -3.178], [1.519, 6.085, -3.178], [3.038, 8.141, -2.462], [0.0, 8.141, -2.462], [-3.038, 8.141, -2.462], [3.038, 6.251, -1.775], [0.0, 6.251, -1.775], [-3.038, 6.251, -1.775], [3.038, 4.341, -1.445], [0.0, 4.341, -1.445], [-3.038, 4.341, -1.445], [-1.519, 3.348, -1.156], [0.0, 9.476, -1.156], [1.519, 3.348, -1.156], [-1.519, 6.604, -0.616], [0.0, 0.476, -0.616], [1.519, 6.604, -0.616], [-1.519, 2.88, 0.616], [0.0, 9.008, 0.616], [1.519, 2.88, 0.616], [-1.519, 6.136, 1.156], [0.0, 0.008, 1.156], [1.519, 6.136, 1.156], [3.038, 5.143, 1.445], [0.0, 5.143, 1.445], [-3.038, 5.143, 1.445], [-1.519, 9.361, 1.775], [0.0, 3.233, 1.775], [1.519, 9.361, 1.775], [-1.519, 7.471, 2.462], [0.0, 1.343, 2.462], [1.519, 7.471, 2.462], [-1.519, 3.399, 3.178], [0.0, 9.527, 3.178], [1.519, 3.399, 3.178], [3.038, 7.636, 3.866], [0.0, 7.636, 3.866], [-3.038, 7.636, 3.866], [3.038, 5.727, 4.196], [0.0, 5.727, 4.196], [-3.038, 5.727, 4.196], [-1.519, 4.734, 4.484], [0.0, 10.861, 4.484], [1.519, 4.734, 4.484], [-1.525, 8.034, 5.035], [0.006, 1.844, 5.064], [1.52, 7.99, 5.075], [-1.521, 4.24, 6.249], [-0.012, 10.439, 6.306], [1.537, 4.279, 6.278], [-1.527, 7.578, 6.777], [0.004, 1.345, 6.808], [1.511, 7.538, 6.848], [-0.032, 6.544, 7.101], [-3.005, 6.524, 7.197], [3.029, 6.554, 7.241], [-0.002, 4.623, 7.344], [-3.022, 4.587, 7.388], [3.031, 4.646, 7.462], [-0.022, 2.728, 8.091], [-1.557, 8.871, 8.16], [1.542, 8.904, 8.166], [-1.482, 4.748, 8.799], [1.476, 4.812, 8.849], [-0.051, 10.892, 8.971], [1.451, 2.958, 9.413], [-1.437, 2.866, 9.528], [0.057, 9.093, 9.636], [0.067, 7.229, 9.667], [-1.505, 6.326, 9.672], [-3.135, 7.157, 9.843], [2.898, 7.146, 10.07], [1.357, 6.013, 10.298], [4.411, 5.999, 10.401], [0.098, 3.001, 10.816], [1.698, 9.324, 10.889], [-1.641, 9.203, 10.91], [-1.499, 6.106, 11.537], [-2.946, 7.685, 12.019], [2.418, 7.626, 12.376], [-2.437, 4.552, 12.535], [2.514, 4.427, 12.585], [0.274, 6.01, 12.684], [-0.027, 12.078, 12.856], [1.165, 2.967, 13.526], [1.178, 9.025, 13.554], [0.137, 7.563, 14.755], [0.156, 4.48, 14.822], [-2.12, 6.015, 14.939], [2.434, 6.032, 14.964], [0.172, 1.469, 14.937], [0.172, 10.564, 15.04], [-2.001, 2.946, 15.117], [-2.011, 9.09, 15.124], [2.403, 4.484, 17.354], [2.397, 7.53, 17.308], [-2.101, 4.484, 17.348], [-2.102, 7.528, 17.309], [0.144, 9.072, 17.349], [-4.408, 6.01, 17.308], [0.146, 2.947, 17.336], [0.138, 6.012, 17.278], [0.094, 4.494, 19.714], [0.079, 7.544, 19.688], [0.182, 10.606, 19.745], [0.173, 1.402, 19.663], [-2.142, 9.075, 19.696], [2.413, 6.001, 19.699], [-2.153, 2.947, 19.675], [-2.14, 6.006, 19.764]]}, "structure_relaxed_in_r2scan": {"lattice_angstrom": [[4.557, 6.128, 0.0], [-4.557, 6.128, 0.0], [-0.483, -3.571, 36.842]], "species": ["Zr", "Ru", "Zr", "Ru", "Ru", "Ru", "Zr", "Zr", "O", "Ru", "Ru", "Zr", "Zr", "Zr", "Zr", "O", "O", "O", "Ga", "Ga", "Ga", "O", "O", "Ga", "O", "Ga", "Ga", "O", "O", "O", "O", "O", "O", "Ga", "Ga", "Ga", "O", "O", "O", "Ga", "Ga", "Ga", "O", "O", "O", "O", "O", "O", "Ga", "Ga", "Ga", "O", "O", "O", "Ga", "Ga", "Ga", "O", "O", "O", "O", "O", "O", "Ga", "Ga", "Ga", "O", "O", "O", "Ga", "Ga", "Ga", "O", "O", "O", "O", "O", "O", "Ga", "Ga", "Ga", "O", "O", "O", "Ga", "Ga", "Ga", "O", "O", "O", "O", "O", "O", "Ga", "Ga", "Ga", "O", "O", "O", "Ga", "Ga", "Ga", "O", "O", "O", "O", "O", "O", "Ga", "Ga", "Ga", "O", "O", "O", "Ga", "Ga", "Ga", "O", "O", "O", "O", "O", "O", "Ga", "Ga", "Ga", "O", "Ga", "O", "O", "Ga", "Ga", "O", "O", "O", "O", "Zr", "Zr", "Zr", "Zr", "Ru", "Ru", "O", "O", "Zr", "Zr", "Ru", "Ru", "Zr", "Zr", "Ru", "Ru", "Zr", "Zr", "Zr", "Zr", "Ru", "Ru", "Ru", "Ru", "Zr", "Zr", "Zr", "Zr", "Ru", "Ru", "Ru", "Ru"], "cartesian_positions_angstrom": [[-1.73, 5.004, -14.881], [0.443, 6.509, -14.928], [2.874, 7.978, -14.792], [0.588, 3.434, -14.762], [0.574, 9.56, -14.732], [-3.96, 6.514, -14.709], [2.895, 4.976, -14.632], [-1.7, 8.007, -14.543], [1.868, 6.517, -13.41], [-1.653, 3.574, -12.716], [-1.606, 9.603, -12.428], [0.486, 5.059, -12.484], [-3.859, 5.158, -12.323], [0.973, 8.067, -12.275], [0.265, 1.891, -12.187], [3.732, 6.42, -11.176], [0.204, 6.353, -10.792], [-2.94, 6.384, -10.777], [-1.509, 3.477, -10.318], [1.687, 3.398, -10.203], [-0.171, 9.524, -10.175], [1.506, 8.417, -9.985], [0.075, 2.401, -9.871], [-1.477, 6.561, -9.609], [-1.498, 8.425, -9.461], [0.085, 0.484, -9.488], [1.47, 6.64, -9.312], [-1.48, 4.72, -8.862], [1.585, 4.737, -8.826], [0.002, 10.829, -8.812], [3.057, 6.784, -8.169], [-3.059, 6.716, -8.076], [0.018, 6.725, -8.051], [-3.036, 4.86, -7.435], [3.054, 4.846, -7.408], [0.004, 4.838, -7.414], [1.519, 9.063, -7.156], [0.021, 2.943, -7.109], [-1.521, 9.105, -6.949], [-3.023, 8.065, -6.804], [3.051, 8.106, -6.815], [-0.008, 8.1, -6.784], [-1.519, 5.176, -6.265], [0.004, 11.348, -6.253], [1.526, 5.226, -6.257], [3.038, 7.636, -5.04], [0.008, 7.612, -5.017], [-3.041, 7.609, -5.019], [-1.519, 4.751, -4.484], [0.0, 10.878, -4.484], [1.519, 4.751, -4.484], [-1.519, 9.885, -4.196], [0.0, 3.757, -4.196], [1.519, 9.885, -4.196], [-1.519, 7.976, -3.866], [0.0, 1.848, -3.866], [1.519, 7.976, -3.866], [-1.519, 6.085, -3.178], [0.0, 12.213, -3.178], [1.519, 6.085, -3.178], [3.038, 8.141, -2.462], [0.0, 8.141, -2.462], [-3.038, 8.141, -2.462], [3.038, 6.251, -1.775], [0.0, 6.251, -1.775], [-3.038, 6.251, -1.775], [3.038, 4.341, -1.445], [0.0, 4.341, -1.445], [-3.038, 4.341, -1.445], [-1.519, 3.348, -1.156], [0.0, 9.476, -1.156], [1.519, 3.348, -1.156], [-1.519, 6.604, -0.616], [0.0, 0.476, -0.616], [1.519, 6.604, -0.616], [-1.519, 2.88, 0.616], [0.0, 9.008, 0.616], [1.519, 2.88, 0.616], [-1.519, 6.136, 1.156], [0.0, 0.008, 1.156], [1.519, 6.136, 1.156], [3.038, 5.143, 1.445], [0.0, 5.143, 1.445], [-3.038, 5.143, 1.445], [-1.519, 9.361, 1.775], [0.0, 3.233, 1.775], [1.519, 9.361, 1.775], [-1.519, 7.471, 2.462], [0.0, 1.343, 2.462], [1.519, 7.471, 2.462], [-1.519, 3.399, 3.178], [0.0, 9.527, 3.178], [1.519, 3.399, 3.178], [3.038, 7.636, 3.866], [0.0, 7.636, 3.866], [-3.038, 7.636, 3.866], [3.038, 5.727, 4.196], [0.0, 5.727, 4.196], [-3.038, 5.727, 4.196], [-1.519, 4.734, 4.484], [0.0, 10.861, 4.484], [1.519, 4.734, 4.484], [-1.525, 8.015, 5.007], [0.006, 1.835, 5.035], [1.521, 7.979, 5.05], [-1.524, 4.251, 6.235], [-0.005, 10.426, 6.281], [1.533, 4.275, 6.249], [-1.525, 7.573, 6.775], [0.007, 1.354, 6.808], [1.514, 7.548, 6.858], [-0.023, 6.541, 7.03], [-3.01, 6.515, 7.128], [3.033, 6.538, 7.158], [0.003, 4.623, 7.352], [-3.028, 4.582, 7.416], [3.037, 4.634, 7.458], [-0.015, 2.734, 8.061], [-1.579, 8.886, 8.097], [1.564, 8.903, 8.149], [-1.47, 4.764, 8.779], [1.482, 4.825, 8.801], [-0.02, 10.889, 8.943], [1.481, 2.959, 9.4], [-1.409, 2.87, 9.555], [0.08, 9.113, 9.723], [0.057, 7.244, 9.614], [-1.494, 6.315, 9.714], [-3.116, 7.156, 9.812], [2.918, 7.145, 10.011], [1.37, 6.031, 10.275], [4.423, 6.02, 10.402], [0.13, 3.03, 10.76], [1.71, 9.328, 10.889], [-1.612, 9.231, 10.837], [-1.478, 6.086, 11.55], [-2.945, 7.684, 12.034], [2.355, 7.59, 12.438], [-2.421, 4.546, 12.577], [2.54, 4.388, 12.583], [0.339, 5.983, 12.658], [-0.025, 12.086, 12.821], [1.143, 2.922, 13.563], [1.172, 9.025, 13.598], [0.121, 7.547, 14.791], [0.164, 4.451, 14.84], [-2.112, 5.996, 14.973], [2.451, 5.997, 14.98], [0.143, 1.45, 14.932], [0.165, 10.538, 15.02], [-1.986, 2.932, 15.121], [-1.999, 9.055, 15.108], [2.382, 4.457, 17.341], [2.381, 7.516, 17.319], [-2.134, 4.461, 17.352], [-2.139, 7.511, 17.314], [0.125, 9.053, 17.363], [-4.438, 5.992, 17.339], [0.133, 2.927, 17.346], [0.121, 5.997, 17.301], [0.082, 4.477, 19.723], [0.071, 7.531, 19.69], [0.141, 10.59, 19.738], [0.141, 1.395, 19.69], [-2.167, 9.06, 19.701], [2.388, 5.993, 19.701], [-2.185, 2.933, 19.688], [-2.165, 5.986, 19.771]]}}, {"contact_face": "(100)", "contact_strains_percent": [-6.0, -6.8], "area_angstrom2": 74.5, "formula": "Ga63O101Ru32Zr40", "electron_barrier_eV": -0.17, "hole_barrier_eV": 4.35, "interface_energy_J_per_m2": -1.66, "rough_electron_barriers_at_the_semiconductors_upper_and_lower_faces_from_the_field_in_its_middle_eV": [-0.05, -0.28], "k_mesh": [4, 2, 1], "largest_force_eV_per_angstrom": 0.129, "relaxation_settled": false, "thickest_mixed_layer_angstrom": 2.7, "contact_atoms": 72, "contact_atoms_over_3.6_angstrom_from_the_semiconductors": 43, "structure_from_the_learned_potential": {"lattice_angstrom": [[-6.077, 0.0, 0.0], [0.0, -12.256, 0.0], [-1.094, -3.223, 39.174]], "species": ["Ru", "Ru", "Ru", "Ru", "Ru", "Ru", "Ru", "Ru", "Ga", "Zr", "Zr", "Zr", "Zr", "Zr", "Zr", "Zr", "O", "O", "O", "O", "O", "O", "Ga", "Ga", "Zr", "O", "O", "Ga", "Ga", "Ga", "Ga", "O", "O", "O", "O", "O", "O", "O", "O", "Ga", "Ga", "Ga", "O", "Ga", "O", "O", "O", "Ga", "Ga", "Ga", "Ga", "O", "O", "O", "O", "O", "O", "O", "O", "Ga", "Ga", "Ga", "Ga", "O", "O", "O", "O", "Ga", "Ga", "Ga", "Ga", "O", "O", "O", "O", "O", "O", "O", "O", "Ga", "Ga", "Ga", "Ga", "O", "O", "O", "O", "Ga", "Ga", "Ga", "Ga", "O", "O", "O", "O", "O", "O", "O", "O", "Ga", "Ga", "Ga", "Ga", "O", "O", "O", "O", "Ga", "Ga", "Ga", "Ga", "O", "O", "O", "O", "O", "O", "O", "O", "Ga", "Ga", "Ga", "Ga", "O", "O", "O", "O", "Ga", "Ga", "Ga", "Ga", "O", "O", "O", "O", "O", "O", "O", "O", "Ga", "Ga", "Ga", "Ga", "O", "O", "O", "O", "Ga", "Ga", "Ga", "Ga", "O", "O", "O", "O", "O", "O", "O", "O", "Ga", "Ga", "Ga", "Ga", "Ga", "Ga", "O", "O", "Ga", "O", "O", "Ga", "O", "O", "O", "O", "O", "O", "O", "O", "Zr", "Zr", "Zr", "Zr", "O", "Zr", "Zr", "Zr", "Zr", "Ru", "Ru", "Ru", "Ru", "Ru", "Ru", "Ru", "Ru", "Zr", "Zr", "Zr", "Zr", "Zr", "Zr", "Zr", "Zr", "Ru", "Ru", "Ru", "Ru", "Ru", "Ru", "Ru", "Ru", "Zr", "Zr", "Zr", "Zr", "Zr", "Zr", "Zr", "Zr", "Ru", "Ru", "Ru", "Ru", "Ru", "Ru", "Ru", "Ru", "Zr", "Zr", "Zr", "Zr", "Zr", "Zr", "Zr", "Zr"], "cartesian_positions_angstrom": [[-4.259, -0.056, -14.261], [-4.304, -3.115, -14.188], [-1.198, -3.141, -14.163], [-1.343, -9.257, -14.127], [-1.189, -12.278, -14.156], [-1.355, -6.138, -14.101], [-4.351, -9.283, -14.115], [-4.377, -6.135, -14.093], [-2.637, -1.678, -12.831], [-5.98, -7.553, -12.447], [-2.938, -7.713, -12.441], [-5.509, -1.378, -12.471], [-5.898, -10.624, -12.406], [-2.93, -4.504, -12.267], [-2.871, -11.198, -12.282], [-5.93, -4.5, -12.249], [-4.93, -12.087, -11.008], [-2.938, -6.246, -10.818], [-6.025, -6.204, -10.78], [-4.427, -4.12, -10.749], [-1.446, -4.085, -10.567], [-1.692, -12.2, -10.545], [-1.494, -8.868, -10.27], [-4.582, -8.83, -10.259], [-1.805, -2.159, -10.107], [-3.076, -10.024, -10.008], [-0.018, -10.0, -9.871], [-4.491, -5.717, -9.625], [-1.474, -5.829, -9.582], [-0.03, -11.841, -9.45], [-3.014, -11.707, -9.181], [-0.224, -1.464, -8.942], [-3.207, -1.403, -8.894], [-4.539, -7.589, -8.812], [-1.508, -7.643, -8.798], [-3.013, -5.492, -8.256], [0.002, -5.5, -8.245], [-4.621, -11.683, -8.103], [-1.52, -11.643, -7.969], [-3.042, -7.422, -7.449], [-6.058, -7.399, -7.439], [-4.558, -1.386, -7.459], [-1.561, -3.209, -7.383], [-1.492, -1.262, -7.264], [-4.584, -3.266, -7.313], [-3.066, -9.356, -7.198], [0.007, -9.305, -7.128], [-0.041, -4.2, -6.884], [-3.059, -4.212, -6.868], [-4.583, -10.299, -6.775], [-1.52, -10.217, -6.739], [-4.545, -7.019, -6.28], [-3.065, -0.996, -6.287], [-1.524, -7.05, -6.29], [0.059, -1.0, -6.284], [-4.558, -10.804, -5.043], [-3.037, -4.597, -5.092], [-1.521, -10.798, -5.032], [-0.018, -4.589, -5.102], [-4.557, -7.505, -4.484], [-3.038, -1.377, -4.484], [-1.519, -7.505, -4.484], [0.0, -1.377, -4.484], [-4.557, -2.371, -4.196], [-3.038, -8.498, -4.196], [-1.519, -2.371, -4.196], [0.0, -8.498, -4.196], [-4.557, -4.28, -3.866], [-3.038, -10.408, -3.866], [-1.519, -4.28, -3.866], [0.0, -10.408, -3.866], [-4.557, -6.171, -3.178], [-3.038, -0.043, -3.178], [-1.519, -6.171, -3.178], [0.0, -0.043, -3.178], [-4.557, -10.242, -2.462], [-3.038, -4.115, -2.462], [-1.519, -10.242, -2.462], [0.0, -4.115, -2.462], [-4.557, -12.133, -1.775], [-3.038, -6.005, -1.775], [-1.519, -12.133, -1.775], [0.0, -6.005, -1.775], [-4.557, -1.787, -1.445], [-3.038, -7.915, -1.445], [-1.519, -1.787, -1.445], [0.0, -7.915, -1.445], [-4.557, -8.908, -1.156], [-3.038, -2.78, -1.156], [-1.519, -8.908, -1.156], [0.0, -2.78, -1.156], [-4.557, -5.652, -0.616], [-3.038, -11.78, -0.616], [-1.519, -5.652, -0.616], [0.0, -11.78, -0.616], [-4.557, -9.376, 0.616], [-3.038, -3.248, 0.616], [-1.519, -9.376, 0.616], [0.0, -3.248, 0.616], [-4.557, -6.119, 1.156], [-3.038, -12.247, 1.156], [-1.519, -6.119, 1.156], [0.0, -12.247, 1.156], [-4.557, -0.985, 1.445], [-3.038, -7.113, 1.445], [-1.519, -0.985, 1.445], [0.0, -7.113, 1.445], [-4.557, -2.894, 1.775], [-3.038, -9.022, 1.775], [-1.519, -2.894, 1.775], [0.0, -9.022, 1.775], [-4.557, -4.785, 2.462], [-3.038, -10.913, 2.462], [-1.519, -4.785, 2.462], [0.0, -10.913, 2.462], [-4.557, -8.857, 3.178], [-3.038, -2.729, 3.178], [-1.519, -8.857, 3.178], [0.0, -2.729, 3.178], [-4.557, -10.747, 3.866], [-3.038, -4.619, 3.866], [-1.519, -10.747, 3.866], [0.0, -4.619, 3.866], [-4.557, -0.401, 4.196], [-3.038, -6.529, 4.196], [-1.519, -0.401, 4.196], [0.0, -6.529, 4.196], [-4.557, -7.522, 4.484], [-3.038, -1.394, 4.484], [-1.519, -7.522, 4.484], [0.0, -1.394, 4.484], [-4.557, -4.275, 5.067], [-3.037, -10.381, 5.066], [-1.52, -4.276, 5.067], [0.0, -10.385, 5.07], [-4.559, -7.997, 6.281], [-3.036, -1.868, 6.259], [-1.524, -7.995, 6.281], [0.003, -1.869, 6.258], [-1.521, -4.717, 6.826], [-4.558, -4.713, 6.827], [-3.034, -10.818, 6.828], [-6.073, -10.823, 6.833], [-4.55, -11.819, 7.207], [-1.518, -11.82, 7.214], [-0.001, -5.719, 7.227], [-3.041, -5.717, 7.236], [-1.515, -1.514, 7.365], [-4.553, -1.513, 7.366], [-0.004, -7.658, 7.398], [-3.043, -7.658, 7.402], [-1.518, -3.376, 8.154], [-4.553, -3.377, 8.16], [-0.006, -9.504, 8.209], [-3.039, -9.51, 8.213], [-6.057, -1.301, 8.766], [-3.031, -1.311, 8.78], [-4.568, -7.464, 8.855], [-1.536, -7.463, 8.86], [-6.055, -3.118, 9.566], [-3.004, -3.111, 9.61], [-1.545, -9.278, 9.652], [-4.59, -9.276, 9.654], [-3.024, -12.18, 9.939], [-4.57, -6.028, 9.961], [-0.012, -5.017, 9.984], [-4.556, -11.177, 10.0], [-1.532, -6.033, 9.978], [-3.048, -5.01, 10.014], [-1.496, -11.18, 10.016], [-6.062, -12.218, 9.976], [-1.452, -2.747, 10.739], [-4.556, -2.803, 10.764], [-3.078, -9.049, 10.901], [-0.041, -9.04, 10.902], [-3.052, -0.512, 11.687], [-4.568, -6.639, 11.714], [-1.521, -6.613, 11.735], [-6.062, -0.548, 11.73], [-4.45, -1.835, 12.679], [-1.43, -1.774, 12.72], [-3.139, -7.916, 12.754], [-0.104, -7.893, 12.755], [-2.853, -3.375, 12.813], [-4.256, -4.968, 13.053], [-3.441, -11.068, 13.028], [-1.235, -4.909, 13.096], [-0.402, -11.038, 13.038], [-5.648, -3.269, 14.597], [-5.115, -9.41, 14.596], [-2.081, -9.414, 14.606], [-2.267, -0.212, 14.786], [-5.292, -0.197, 14.774], [-2.427, -6.318, 14.836], [-5.463, -6.334, 14.828], [-2.572, -3.283, 14.895], [-0.9, -1.735, 16.432], [-0.701, -10.911, 16.44], [-0.739, -7.897, 16.415], [-0.936, -4.796, 16.494], [-3.98, -1.738, 16.444], [-3.744, -10.915, 16.439], [-3.78, -7.907, 16.416], [-4.016, -4.808, 16.51], [-2.422, -3.268, 18.136], [-2.347, -0.209, 18.148], [-2.292, -9.404, 18.166], [-2.366, -6.355, 18.161], [-5.46, -3.268, 18.208], [-5.387, -0.204, 18.178], [-5.33, -9.404, 18.174], [-5.405, -6.361, 18.197], [-0.861, -1.734, 19.872], [-0.819, -10.925, 19.884], [-0.821, -7.876, 19.885], [-0.859, -4.806, 19.892], [-3.891, -1.743, 19.874], [-3.855, -10.933, 19.888], [-3.857, -7.884, 19.891], [-3.889, -4.813, 19.894], [-2.352, -3.27, 21.599], [-2.37, -0.205, 21.577], [-2.369, -9.408, 21.624], [-2.348, -6.348, 21.591], [-5.391, -3.27, 21.602], [-5.403, -0.206, 21.583], [-5.401, -9.407, 21.629], [-5.388, -6.346, 21.603], [-0.84, -1.695, 23.302], [-0.885, -10.918, 23.328], [-0.858, -7.871, 23.346], [-0.8, -4.804, 23.293], [-3.866, -1.741, 23.308], [-3.92, -10.951, 23.331], [-3.889, -7.887, 23.367], [-3.816, -4.833, 23.295]]}, "structure_relaxed_in_r2scan": {"lattice_angstrom": [[-6.077, 0.0, 0.0], [0.0, -12.256, 0.0], [-1.727, -3.622, 39.225]], "species": ["Ru", "Ru", "Ru", "Ru", "Ru", "Ru", "Ru", "Ru", "Ga", "Zr", "Zr", "Zr", "Zr", "Zr", "Zr", "Zr", "O", "O", "O", "O", "O", "O", "Ga", "Ga", "Zr", "O", "O", "Ga", "Ga", "Ga", "Ga", "O", "O", "O", "O", "O", "O", "O", "O", "Ga", "Ga", "Ga", "O", "Ga", "O", "O", "O", "Ga", "Ga", "Ga", "Ga", "O", "O", "O", "O", "O", "O", "O", "O", "Ga", "Ga", "Ga", "Ga", "O", "O", "O", "O", "Ga", "Ga", "Ga", "Ga", "O", "O", "O", "O", "O", "O", "O", "O", "Ga", "Ga", "Ga", "Ga", "O", "O", "O", "O", "Ga", "Ga", "Ga", "Ga", "O", "O", "O", "O", "O", "O", "O", "O", "Ga", "Ga", "Ga", "Ga", "O", "O", "O", "O", "Ga", "Ga", "Ga", "Ga", "O", "O", "O", "O", "O", "O", "O", "O", "Ga", "Ga", "Ga", "Ga", "O", "O", "O", "O", "Ga", "Ga", "Ga", "Ga", "O", "O", "O", "O", "O", "O", "O", "O", "Ga", "Ga", "Ga", "Ga", "O", "O", "O", "O", "Ga", "Ga", "Ga", "Ga", "O", "O", "O", "O", "O", "O", "O", "O", "Ga", "Ga", "Ga", "Ga", "Ga", "Ga", "O", "O", "Ga", "O", "O", "Ga", "O", "O", "O", "O", "O", "O", "O", "O", "Zr", "Zr", "Zr", "Zr", "O", "Zr", "Zr", "Zr", "Zr", "Ru", "Ru", "Ru", "Ru", "Ru", "Ru", "Ru", "Ru", "Zr", "Zr", "Zr", "Zr", "Zr", "Zr", "Zr", "Zr", "Ru", "Ru", "Ru", "Ru", "Ru", "Ru", "Ru", "Ru", "Zr", "Zr", "Zr", "Zr", "Zr", "Zr", "Zr", "Zr", "Ru", "Ru", "Ru", "Ru", "Ru", "Ru", "Ru", "Ru", "Zr", "Zr", "Zr", "Zr", "Zr", "Zr", "Zr", "Zr"], "cartesian_positions_angstrom": [[-3.955, -0.031, -14.136], [-4.077, -3.092, -14.153], [-0.946, -3.101, -14.084], [-1.031, -9.258, -14.115], [-0.869, -12.283, -14.076], [-1.126, -6.107, -14.072], [-4.05, -9.252, -14.134], [-4.154, -6.099, -14.07], [-2.392, -1.641, -12.788], [-5.776, -7.584, -12.471], [-2.734, -7.594, -12.465], [-5.179, -1.424, -12.364], [-5.445, -10.668, -12.387], [-2.802, -4.407, -12.23], [-2.384, -10.986, -12.394], [-5.795, -4.531, -12.232], [-4.766, -12.192, -10.744], [-2.818, -6.199, -10.778], [-5.887, -6.215, -10.745], [-4.315, -4.069, -10.696], [-1.301, -4.087, -10.534], [-1.663, -12.273, -10.565], [-1.409, -8.846, -10.293], [-4.444, -8.798, -10.267], [-1.729, -2.207, -10.049], [-2.986, -10.042, -10.005], [0.066, -10.018, -9.961], [-4.376, -5.704, -9.625], [-1.351, -5.838, -9.58], [-0.106, -11.811, -9.412], [-3.203, -11.815, -9.434], [-0.181, -1.451, -8.836], [-3.147, -1.445, -8.81], [-4.464, -7.583, -8.762], [-1.434, -7.632, -8.75], [-2.968, -5.471, -8.207], [0.055, -5.484, -8.198], [-4.621, -11.674, -8.068], [-1.569, -11.624, -8.003], [-2.992, -7.393, -7.442], [-6.012, -7.392, -7.441], [-4.602, -1.348, -7.469], [-1.553, -3.185, -7.3], [-1.54, -1.196, -7.282], [-4.586, -3.228, -7.199], [-3.043, -9.31, -7.092], [0.03, -9.305, -7.082], [-0.038, -4.189, -6.867], [-3.055, -4.19, -6.856], [-4.548, -10.304, -6.787], [-1.508, -10.24, -6.775], [-4.522, -6.998, -6.247], [-3.094, -0.957, -6.25], [-1.488, -7.018, -6.251], [0.016, -0.953, -6.249], [-4.555, -10.776, -5.017], [-3.035, -4.586, -5.058], [-1.516, -10.771, -5.017], [-0.014, -4.582, -5.063], [-4.557, -7.505, -4.484], [-3.038, -1.377, -4.484], [-1.519, -7.505, -4.484], [0.0, -1.377, -4.484], [-4.557, -2.371, -4.196], [-3.038, -8.498, -4.196], [-1.519, -2.371, -4.196], [0.0, -8.498, -4.196], [-4.557, -4.28, -3.866], [-3.038, -10.408, -3.866], [-1.519, -4.28, -3.866], [0.0, -10.408, -3.866], [-4.557, -6.171, -3.178], [-3.038, -0.043, -3.178], [-1.519, -6.171, -3.178], [0.0, -0.043, -3.178], [-4.557, -10.242, -2.462], [-3.038, -4.115, -2.462], [-1.519, -10.242, -2.462], [0.0, -4.115, -2.462], [-4.557, -12.133, -1.775], [-3.038, -6.005, -1.775], [-1.519, -12.133, -1.775], [0.0, -6.005, -1.775], [-4.557, -1.787, -1.445], [-3.038, -7.915, -1.445], [-1.519, -1.787, -1.445], [0.0, -7.915, -1.445], [-4.557, -8.908, -1.156], [-3.038, -2.78, -1.156], [-1.519, -8.908, -1.156], [0.0, -2.78, -1.156], [-4.557, -5.652, -0.616], [-3.038, -11.78, -0.616], [-1.519, -5.652, -0.616], [0.0, -11.78, -0.616], [-4.557, -9.376, 0.616], [-3.038, -3.248, 0.616], [-1.519, -9.376, 0.616], [0.0, -3.248, 0.616], [-4.557, -6.119, 1.156], [-3.038, -12.247, 1.156], [-1.519, -6.119, 1.156], [0.0, -12.247, 1.156], [-4.557, -0.985, 1.445], [-3.038, -7.113, 1.445], [-1.519, -0.985, 1.445], [0.0, -7.113, 1.445], [-4.557, -2.894, 1.775], [-3.038, -9.022, 1.775], [-1.519, -2.894, 1.775], [0.0, -9.022, 1.775], [-4.557, -4.785, 2.462], [-3.038, -10.913, 2.462], [-1.519, -4.785, 2.462], [0.0, -10.913, 2.462], [-4.557, -8.857, 3.178], [-3.038, -2.729, 3.178], [-1.519, -8.857, 3.178], [0.0, -2.729, 3.178], [-4.557, -10.747, 3.866], [-3.038, -4.619, 3.866], [-1.519, -10.747, 3.866], [0.0, -4.619, 3.866], [-4.557, -0.401, 4.196], [-3.038, -6.529, 4.196], [-1.519, -0.401, 4.196], [0.0, -6.529, 4.196], [-4.557, -7.522, 4.484], [-3.038, -1.394, 4.484], [-1.519, -7.522, 4.484], [0.0, -1.394, 4.484], [-4.558, -4.277, 5.03], [-3.038, -10.408, 5.03], [-1.52, -4.277, 5.03], [0.0, -10.41, 5.032], [-4.561, -8.021, 6.246], [-3.034, -1.867, 6.245], [-1.523, -8.022, 6.246], [0.004, -1.866, 6.245], [-1.524, -4.724, 6.816], [-4.562, -4.724, 6.815], [-3.033, -10.86, 6.81], [-6.071, -10.863, 6.813], [-4.55, -11.85, 7.136], [-1.515, -11.851, 7.138], [-0.005, -5.735, 7.108], [-3.043, -5.735, 7.103], [-1.512, -1.532, 7.402], [-4.549, -1.531, 7.401], [-0.005, -7.667, 7.403], [-3.043, -7.666, 7.404], [-1.518, -3.389, 8.117], [-4.559, -3.39, 8.117], [0.001, -9.548, 8.137], [-3.037, -9.55, 8.141], [-6.05, -1.311, 8.769], [-3.019, -1.318, 8.779], [-4.561, -7.467, 8.776], [-1.527, -7.466, 8.777], [-6.017, -3.167, 9.579], [-2.976, -3.165, 9.612], [-1.54, -9.333, 9.588], [-4.583, -9.335, 9.587], [-2.997, -12.278, 10.078], [-4.558, -6.096, 10.01], [-0.001, -5.074, 9.907], [-4.528, -11.244, 10.076], [-1.521, -6.1, 10.016], [-3.037, -5.075, 9.891], [-1.473, -11.244, 10.075], [-6.036, -12.304, 10.096], [-1.434, -2.763, 10.7], [-4.508, -2.792, 10.716], [-3.07, -9.022, 10.725], [-0.031, -9.009, 10.721], [-2.927, -0.545, 11.849], [-4.652, -6.741, 11.72], [-1.614, -6.748, 11.723], [-5.959, -0.589, 11.87], [-4.389, -2.164, 12.787], [-1.378, -2.159, 12.789], [-3.366, -8.268, 12.702], [-0.324, -8.262, 12.706], [-2.872, -3.765, 12.818], [-4.367, -5.297, 13.236], [-4.39, -11.453, 13.059], [-1.361, -5.301, 13.259], [-1.352, -11.453, 13.063], [-5.843, -3.632, 14.725], [-5.67, -9.804, 14.694], [-2.637, -9.801, 14.691], [-2.767, -0.602, 14.78], [-5.806, -0.576, 14.783], [-2.721, -6.723, 14.866], [-5.759, -6.748, 14.872], [-2.795, -3.633, 14.966], [-1.225, -2.102, 16.489], [-1.232, -11.304, 16.473], [-1.118, -8.272, 16.482], [-1.223, -5.183, 16.577], [-4.288, -2.104, 16.492], [-4.276, -11.307, 16.473], [-4.163, -8.273, 16.487], [-4.285, -5.186, 16.57], [-2.738, -3.632, 18.232], [-2.75, -0.577, 18.209], [-2.712, -9.778, 18.226], [-2.708, -6.726, 18.249], [-5.776, -3.634, 18.246], [-5.787, -0.57, 18.233], [-5.749, -9.775, 18.228], [-5.747, -6.732, 18.27], [-1.209, -2.1, 19.94], [-1.221, -11.303, 19.936], [-1.199, -8.249, 19.96], [-1.196, -5.18, 19.964], [-4.247, -2.105, 19.942], [-4.26, -11.307, 19.935], [-4.237, -8.252, 19.959], [-4.234, -5.185, 19.958], [-2.702, -3.644, 21.647], [-2.732, -0.579, 21.652], [-2.748, -9.783, 21.672], [-2.714, -6.716, 21.664], [-5.739, -3.645, 21.661], [-5.769, -0.579, 21.66], [-5.783, -9.782, 21.676], [-5.753, -6.719, 21.677], [-1.176, -2.092, 23.368], [-1.247, -11.309, 23.386], [-1.249, -8.262, 23.403], [-1.163, -5.179, 23.364], [-4.199, -2.116, 23.371], [-4.282, -11.32, 23.393], [-4.275, -8.253, 23.421], [-4.182, -5.194, 23.377]]}}], "notes_on_the_results": {"notes": ["in cells 1 and 2 one or more of the contact's atoms have at least four O neighbours, as in their oxide, which the mixed layer's thickness can miss; the barrier is that of this reacted interface", "in cell 2 the two interfaces together hold much more O than the semiconductor's formula gives, as the search could add and remove atoms; a real contact with less O to draw on could have another barrier", "the relaxation of cell 2 stopped before it had settled, so those values aren't a fully relaxed interface's", "at electron barriers under 0.31 eV the Fermi level is inside r²SCAN's own conduction band, whose electrons may hold the barrier up", "in all of its cells the two crystals have mixed, so the interface isn't abrupt: the barrier there is that of the mixed layer found, and not of the contact's own crystal and face, and the interface energy includes the heat of that reaction, as far as this thin cell and short search let it go", "the search could add or remove atoms at the chemical potentials given, as if from a reservoir, and the interface energy includes what that gained; had the two crystals been their only source, with pure elements left over, the same cells would give 0.38 J/m², or less if those elements reacted in turn", "the valence edge is the highest level on the k-mesh, without spin–orbit coupling, so the gap and the hole barrier may be a little over this method's converged values"]}, "run_times": ["structure search with the learned potential PET-MAD, 2 runs (168 to 236 atoms): 565 to 1,422 s each on 16 vCPUs (AMD EPYC, Intel Xeon).", "r²SCAN relaxation, 2 runs (168 to 236 atoms): 204 to 1,512 s each on 16 vCPUs (AMD EPYC).", "r²SCAN single point (168 atoms): 1,558 s on 16 vCPUs (Intel Xeon).", "r²SCAN single point (236 atoms): 250 s on 16 vCPUs (AMD EPYC)."]}